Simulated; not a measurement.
{"formula": "YSc(BO3)2", "space_group": "R-3", "property": "electric field gradients and quadrupole couplings", "method": {"name": "r²SCAN", "program": "dft", "known_error": "In our tests on 74 crystals, 83 quadrupole couplings of various elements lay typically 10% from the measured ones, and within 25% four times in five, though small ones can be far off."}, "notes": ["The gradients are for atoms at rest. Vzz is the tensor's principal value of largest size. A coupling is the size of eQVzz/h, for the isotope's tabulated quadrupole moment Q (Stone, IAEA, INDC(NDS)-0833, 2021).", "The remaining notes are on the crystal's structure and ground state.", "The gap in r²SCAN is typically 20 to 30% too narrow, by our tests."], "caution": "Some of these results are doubtful; see the notes after them.", "structure": {"cell": {"a": 4.869, "c": 15.94}, "sites": [["Y", "3a", 0, 0, 0], ["Sc", "3b", 0, 0, 0.5], ["B", "6c", 0, 0, 0.245], ["O", "18f", 0.0194, 0.292, 0.2463]], "relaxed_in": "r²SCAN", "starting_structure": "a calculated one from the Materials Project"}, "values": {"sites": {"Y": {"Vzz_1e21_V_per_m2": -5.02, "asymmetry": 0.0}, "Sc": {"Vzz_1e21_V_per_m2": -1.64, "asymmetry": 0.0, "isotope": "45Sc", "quadrupole_coupling_size_MHz": 8.72, "highest_NQR_line_MHz": 1.87}, "B": {"Vzz_1e21_V_per_m2": 2.75, "asymmetry": 0.0, "Vzz_axis": "along c", "isotope": "11B", "quadrupole_coupling_size_MHz": 2.69, "highest_NQR_line_MHz": 1.35}, "O": {"Vzz_1e21_V_per_m2": -5.56, "asymmetry": 0.92, "isotope": "17O", "quadrupole_coupling_size_MHz": 3.44, "highest_NQR_line_MHz": 0.921}}}, "ground_state": {"method": "r²SCAN", "program": "dft", "energy_above_hull_meV_per_atom": 11, "magnetic_order": "none"}, "notes_on_the_results": {"notes": ["By Löwdin's projections, B's p orbital along the axis of Vzz holds 0.52 electrons, and the two across it 0.64 each on average. These counts move charge from anions to cations, so they compare only between sites with like neighbours, and to about 0.03 electron. In our tests an imbalance of under 0.2 electron followed the gradient poorly.", "Where the asymmetry is near 1, Vzz's sign and axis say little."]}, "run_times": {"this_property": ["r²SCAN single point with electric field gradients (10 atoms, 432 k-points): 9 s on 4 vCPUs (AMD EPYC).", "r²SCAN single point (10 atoms, 432 k-points): 11 s on 4 vCPUs (AMD EPYC).", "Together these used 80 vCPU-seconds."]}}